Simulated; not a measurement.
{"formula": "LaCu2Al4Si", "space_group": "Pmm2", "property": "optical response and colour of a metal", "method": {"name": "r²SCAN", "program": "dft", "known_error": "In our tests on 21 metals, its reflectance near 633 nm missed the measured one by 4 percentage points in the median, but by 19 to 28 in copper, TiN and AuAl₂, and in an earlier test by 38 in VN."}, "notes": ["The spectrum is that of independent particles, without local fields or spin–orbit coupling. The free electrons' damping isn't calculated, but taken as 0.1 eV. The transitions between bands are smeared by 0.1 eV, and their lifetimes, which would smooth peaks and dips, are left out.", "A reflectance is a flat surface's at normal incidence, and the colour is that of its mirror reflection in daylight. They and ε are means over polarisations. The film is free-standing and has that mean ε, and the sunlight is AM1.5G. The sphere is far smaller than the wavelength, and a value for a range is a mean over photon energy. The dip is the lowest clear local minimum from 390 to 750 nm, and its place is only rough.", "r²SCAN puts the filled d bands of Cu too high, so any transitions from them begin too low, in a true metal by some tenths of an eV. r²SCAN misplaces the f levels of La, so the transitions from or to them are unreliable.", "The lowest plasmon is taken as the first energy at which ε₁ rises through zero with an ε₂ under 2, or under 5 if that zero is sharp. The strongest peak of energy loss can lie far higher. Over 8 eV ε₁ often grazes zero, so the plasmon can be many eV wide, and another zero could have counted. Its energy hasn't been tested against measurement."], "caution": "The crystal's structure or ground state is in some doubt; see the notes after the results.", "structure": {"cell": {"a": 4.218, "b": 4.232, "c": 7.941}, "sites": [["La", "1a", 0, 0, 0], ["Cu", "1a", 0, 0, 0.4818], ["Cu", "1d", 0.5, 0.5, 0.1602], ["Al", "1b", 0, 0.5, 0.3188], ["Al", "1b", 0, 0.5, 0.6578], ["Al", "1c", 0.5, 0, 0.6501], ["Al", "1d", 0.5, 0.5, 0.8565], ["Si", "1c", 0.5, 0, 0.3127]], "relaxed_in": "r²SCAN", "starting_structure": "a calculated one from the Materials Project"}, "values": {"unscreened_plasma_energy_of_free_electrons_eV": 4.15, "least_unscreened_plasma_energy_over_polarisations_eV": 2.04, "polarisation_of_plasmon_and_onset": "along a", "lowest_plasmon_eV": 14.62, "interband_onset_eV": null, "reflectance_percent": {"450 nm": 58, "550 nm": 56, "633 nm": 55, "650 nm": 56}, "permittivity_at_633_nm": {"ε1": 2.0, "ε2": 23}, "dip_in_reflectance": {"wavelength_nm": 600, "reflectance_percent": 54}, "interband_ε2": {"0.5 eV": 63, "0.75 eV": 42, "1 eV": 32, "1.25 eV": 31, "1.5 eV": 28, "2 eV": 23, "3 eV": 21, "5 eV": 7.0}, "colour_CIELAB": {"L*": 80, "a*": -1, "b*": -2, "C*": 3}, "sunlight_absorbed_by_an_opaque_piece_percent": 39, "daylight_through_a_10_nm_film_percent": 17, "width_of_hyperbolic_range_eV": 0.0, "absorption_of_a_small_sphere_in_water_um2_per_um3": {"400 to 700 nm": 11, "700 to 1350 nm": 4.7}, "mean_interband_ε2_from_800_to_2500_nm": 37}, "ground_state": {"method": "r²SCAN", "program": "dft", "energy_above_hull_meV_per_atom": 113, "magnetic_order": "none"}, "notes_on_the_results": {"notes": ["The free electrons' plasma energy is 4.15 eV (5.3 along a, 4.5 along b and 2.0 along c). The plasmon is given for light polarised along a, where the crystal conducts best. That polarisation's ε₁ first rises through zero at 1.63 eV, but with an ε₂ of 24 that is too damped to count as a plasmon. The lowest zero that is sharp, or has little loss, is the plasmon at 14.62 eV.", "For light polarised along a, the ε₂ of the transitions between bands is already over 1 at 0.3 eV, the lowest energy that is looked at, so no onset is given. A clear window, in which it stays under 1 just above the plasmon, is looked for only where the plasmon lies under 5 eV.", "At 633 nm, by axis, ε is 1.0 + 23i along a, −0.69 + 24i along b and 5.7 + 23i along c. Depending on the polarisation, it reflects 55% along a, 57% along b and 52% along c, a contrast of 5 points.", "The absorption of a small sphere of it in water has no strong, clear peak between 0.5 and 5 eV, but rises to 70 μm² per μm³ by 5 eV. The sphere's plasmon needs ε₁ near −3.5 and a small ε₂.", "From 0.3 eV, the lowest energy that is looked at, to 1.99 eV, ε₁ is negative for one polarisation and positive for another, and that is the widest of several such stretches. But to count as hyperbolic it has to be larger in size than ε₂ in both, and no such range is 0.05 eV wide. Within that stretch it comes nearest at 0.43 eV, where ε is −122 + 103i along a, −94 + 124i along b and 37 + 55i along c.", "The remaining notes are on the crystal's structure and ground state.", "The crystal lies 113 meV per atom above another structure of this formula, one built by analogy with a form of LaAu₂Al₄Si, in space group P4/nmm."]}, "run_times": {"this_property": ["r²SCAN single point with independent-particle optics (8 atoms, 400 k-points, 100-point k-mesh for the optics, 88 bands, k·p interpolation between the k-points): 1.9 min on 4 vCPUs (Intel Xeon)."]}}